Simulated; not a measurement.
{"formula": "MnTeS4", "space_group": "P2/m", "property": "plasma frequency and Fermi velocity", "method": {"name": "r²SCAN+rVV10", "program": "The DFT code and BoltzTraP2 26.3.1", "known_error": "In our tests on 28 metals, its plasma frequencies missed the measured ones by 13% in the median and were mostly too high, most of all in the magnets Fe and FeSn, at 1.7 and 2.6 times the measured."}, "notes": ["BoltzTraP2 interpolated the bands from 1620 irreducible k-points. The sums over the Fermi surface are at 300 K, without spin–orbit coupling. The plasma frequency is Drude's, unscreened. All electrons are taken to have one mean free path λ, which isn't calculated. Correlations that make electrons heavier are left out.", "These are the figures of the magnetic order that is given, and can change much with that order.", "The remaining notes are on the crystal's structure and ground state.", "r²SCAN+rVV10 can give a metal moments that are too large, or that the real one lacks, and can choose the wrong order."], "caution": "Some of these results are doubtful; see the notes after them.", "structure": {"cell": {"a": 6.32, "b": 3.559, "c": 5.664, "beta": 91.52}, "sites": [["Mn", "1a", 0, 0, 0], ["Te", "1e", 0.5, 0.5, 0], ["S", "2m", 0.302, 0, 0.2543], ["S", "2n", 0.1349, 0.5, 0.7674]], "relaxed_in": "r²SCAN+rVV10", "starting_structure": "a calculated one from the Alexandria database"}, "values": {"plasma_frequency_eV": 0.37, "rms_fermi_velocity_1e5_m_per_s": 1.81, "resistivity_times_mean_free_path_1e-16_ohm_m2": 768, "lowest_plasma_frequency_eV": 0.19, "highest_plasma_frequency_eV": 0.5, "resistivity_times_mean_free_path_along_best_axis_1e-16_ohm_m2": 484, "resistivity_times_mean_free_path_along_worst_axis_1e-16_ohm_m2": null}, "ground_state": {"method": "r²SCAN+rVV10", "program": "dft", "energy_above_hull_meV_per_atom": 88, "magnetic_order": "antiferromagnetic"}, "notes_on_the_results": {"notes": ["The plasma frequency is 0.50 eV normal to the bc plane, 0.34 along b and 0.19 along c, with a root mean square of 0.37. On their own k-mesh, these sums have 0.033 states per eV and atom at the Fermi level.", "The resistivity times λ is 484 × 10⁻¹⁶ Ω m² along a, 748 along b and 2000 normal to the ab plane, with a harmonic mean of 768. A product of over 999 isn't given as a value, since it is only rough, and the k-mesh's noise can make it far too low.", "A plasma frequency under 0.2 eV may be mostly the k-mesh's noise.", "In this method it has few carriers, whose number rests on a slight overlap of the bands, so these figures are only rough.", "The remaining notes are on the crystal's structure and ground state.", "The ground state's bands, in r²SCAN+rVV10, touch or overlap only slightly, and that functional can close a real gap."]}, "run_times": {"this_property": ["r²SCAN+rVV10 single point with band energies, 8 runs (12 atoms, 336 k-points, spin-polarised): from 22 s (bands at 88 k-points) to 57 s (bands at 810 k-points) on 16 vCPUs (AMD EPYC), summing to 4.6 min.", "BoltzTraP2, band interpolation and Boltzmann transport, 4 runs (12 atoms, 6 bands): from 3 s (88 irreducible k-points) to 11 s (1,620 irreducible k-points) on 4 vCPUs (Intel Xeon), summing to 20 s.", "Together these used 75 vCPU-minutes."]}}